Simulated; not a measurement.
{"material": "amorphous Ga₀.₆Ba₀.₄O₁.₃ on GaN", "family": "amorphous insulators on GaN and silicon carbide", "design": {"channel": "GaN", "host": "Ga", "guest": "Ba", "share": 0.4, "nitrogen": 0}, "what": "one cell of amorphous Ga₀.₆Ba₀.₄O₁.₃", "formula": "Ba19Ga28O61", "method": "Quenched from the melt with the learned potential PET-MAD, which also gave the vibrations, and relaxed with its cell in r²SCAN (our DFT code). The gap with vibrations is from one snapshot, so its difference from the gap at rest is noisy. A gap is at Γ. It passes over one filled level for every 20 anions, and up to as many empty ones that are spread over fewer than ten atoms. The optical permittivity is from r²SCAN in VASP.", "check_against_measurements": {"summary": "Barriers for holes were compared with 18 photoemission values from three groups, mostly of simple oxides on GaN. A change of insulator within one group's values was 0.63 eV off, against 1.03 eV for predicting no change, but among the metal oxides alone it was hardly better than predicting no change. Barriers for electrons failed the same check (1.6 eV off, no better than no change), and oxynitrides, the interface's own dipole and the other properties are unchecked.", "properties": {"barrier for holes": {"bar": "missed, with an error in a change of 0.63 eV, where 0.5 was allowed and predicting no change gives 1.03", "least_change_taken_as_resolved": "0.65 eV"}}, "failed": {"barrier for electrons": "an error in a change of 1.63 eV, against a bar of 0.50 and 1.60 for predicting no change"}}, "known_limit": "Against 12 measured cases on GaN and SiC, ten of this method's conduction edges were within about 0.8 eV, as often high as low. MgO's was about 3 eV too low, and that of an oxide of Al and Ti 1.5 eV too high. So a change in the barrier for electrons between insulators was no better than predicting none.", "caveats": ["By our own rule, a cell is partly crystallised if its cations' strongest Bragg peak is over half a perfect crystal's. Glassy ones have 0.15 to 0.4 of it, and some lie between.", "The hybrid's gaps of these glasses can miss those of real films by about 2 eV either way. Silica's is 9.9 eV against a measured 8.9 (Afanas'ev and Stesmans, 2000), and MgO's barriers on GaN are 2.3 eV for holes and 0.1 for electrons, against a measured 1.2 and 2.8 (Supardan and colleagues, 2019)."], "quench_ps": 13.8, "partly_crystallised": false, "density_g_cm3": 4.909, "optical_permittivity_zz": 3.167, "gap_ev": {"r2scan": 3.023, "hse06": 4.045, "dielectric_dependent_pbe0": 5.386, "dielectric_dependent_pbe0_with_vibrations": 5.216}, "cations": {"Ba": {"anions_around": 6.211, "median_bond_angstrom": 2.775}, "Ga": {"anions_around": 4.036, "median_bond_angstrom": 1.856}}, "largest_force_left_ev_angstrom": 0.029, "structure_from_learned_potential": {"lattice_angstrom": [[12.348, 0.0, 0.0], [0.0, 12.348, 0.0], [0.0, 0.0, 12.348]], "sites_fractional": [["O", 0.3049, 0.3255, 0.0991], ["Ba", 0.6377, 0.935, 0.4404], ["O", 0.0414, 0.0071, 0.8217], ["O", 0.4787, 0.3761, 0.2687], ["Ga", 0.6191, 0.3394, 0.2488], ["Ba", 0.848, 0.6999, 0.5688], ["O", 0.6495, 0.3304, 0.0995], ["Ga", 0.0435, 0.6895, 0.0611], ["Ba", 0.4596, 0.9205, 0.9835], ["O", 0.4112, 0.7957, 0.7731], ["O", 0.9357, 0.6797, 0.1631], ["Ga", 0.3725, 0.4278, 0.1821], ["Ga", 0.2363, 0.2415, 0.7576], ["Ga", 0.7513, 0.8168, 0.8017], ["O", 0.3182, 0.9459, 0.1574], ["O", 0.9399, 0.1811, 0.2209], ["Ba", 0.1367, 0.5951, 0.6591], ["Ba", 0.2234, 0.4749, 0.9592], ["O", 0.5275, 0.6171, 0.8932], ["O", 0.5311, 0.9931, 0.7604], ["O", 0.2998, 0.6846, 0.5079], ["O", 0.9413, 0.5922, 0.7269], ["O", 0.4688, 0.0996, 0.4391], ["O", 0.033, 0.4758, 0.2918], ["O", 0.8891, 0.2209, 0.6041], ["Ba", 0.9632, 0.2547, 0.8085], ["Ga", 0.387, 0.8025, 0.4683], ["O", 0.5306, 0.7373, 0.1203], ["O", 0.0047, 0.5732, 0.9568], ["O", 0.1019, 0.0576, 0.0634], ["O", 0.8721, 0.4519, 0.1374], ["O", 0.5404, 0.322, 0.4845], ["O", 0.8718, 0.9627, 0.1453], ["Ga", 0.6507, 0.0415, 0.8431], ["Ga", 0.5364, 0.6067, 0.0427], ["Ga", 0.3993, 0.6628, 0.838], ["Ga", 0.5278, 0.8539, 0.7], ["O", 0.2927, 0.4046, 0.5737], ["O", 0.2818, 0.5021, 0.2779], ["O", 0.0891, 0.9751, 0.2581], ["Ga", 0.7482, 0.1994, 0.6426], ["O", 0.7074, 0.5112, 0.5361], ["Ba", 0.2896, 0.0665, 0.3549], ["Ga", 0.6153, 0.403, 0.581], ["O", 0.9646, 0.7736, 0.9447], ["O", 0.1418, 0.8145, 0.0604], ["O", 0.6773, 0.5718, 0.0677], ["O", 0.3168, 0.7109, 0.9561], ["Ga", 0.1747, 0.9437, 0.138], ["Ba", 0.9266, 0.8298, 0.3177], ["O", 0.4597, 0.7925, 0.3413], ["Ga", 0.5817, 0.1922, 0.4225], ["Ga", 0.5812, 0.7353, 0.2684], ["Ba", 0.1153, 0.2928, 0.1835], ["O", 0.6952, 0.8262, 0.2698], ["O", 0.4639, 0.88, 0.5681], ["Ga", 0.9464, 0.4433, 0.0042], ["Ga", 0.9206, 0.6507, 0.8575], ["O", 0.1256, 0.3212, 0.6907], ["Ba", 0.3226, 0.7256, 0.1785], ["O", 0.0511, 0.3462, 0.9903], ["O", 0.6397, 0.1938, 0.287], ["Ga", 0.1475, 0.5656, 0.2633], ["Ga", 0.1958, 0.2873, 0.5551], ["O", 0.1501, 0.5944, 0.1153], ["O", 0.1398, 0.2477, 0.4279], ["O", 0.8414, 0.6062, 0.3609], ["Ga", 0.2138, 0.8103, 0.9246], ["Ba", 0.477, 0.1631, 0.6417], ["O", 0.7313, 0.4026, 0.3218], ["O", 0.6963, 0.9098, 0.9032], ["Ba", 0.9258, 0.006, 0.6073], ["O", 0.8866, 0.8473, 0.7414], ["O", 0.776, 0.6864, 0.8716], ["O", 0.3638, 0.3181, 0.7904], ["Ba", 0.6842, 0.5252, 0.788], ["Ba", 0.4214, 0.5078, 0.4357], ["Ga", 0.985, 0.0493, 0.1755], ["Ba", 0.7663, 0.7859, 0.0723], ["Ba", 0.4721, 0.2799, 0.9811], ["Ba", 0.2605, 0.9233, 0.6765], ["O", 0.6594, 0.788, 0.6878], ["O", 0.5907, 0.604, 0.337], ["O", 0.8323, 0.892, 0.4869], ["Ga", 0.3736, 0.4381, 0.697], ["Ba", 0.7416, 0.1265, 0.1211], ["O", 0.1351, 0.7874, 0.799], ["O", 0.0607, 0.7565, 0.5416], ["Ga", 0.7117, 0.535, 0.3858], ["O", 0.1447, 0.7054, 0.3163], ["O", 0.5845, 0.1056, 0.961], ["O", 0.816, 0.4125, 0.9325], ["O", 0.4207, 0.5187, 0.073], ["Ba", 0.9143, 0.2955, 0.4047], ["Ga", 0.1463, 0.0528, 0.9199], ["O", 0.1849, 0.1871, 0.881], ["O", 0.7581, 0.1046, 0.7612], ["O", 0.264, 0.1599, 0.632], ["Ga", 0.1746, 0.7585, 0.4511], ["O", 0.258, 0.8878, 0.4554], ["O", 0.2592, 0.9533, 0.906], ["Ga", 0.9129, 0.5531, 0.2422], ["Ga", 0.0047, 0.863, 0.8311], ["Ga", 0.7393, 0.4412, 0.0624], ["O", 0.5083, 0.4814, 0.6552], ["O", 0.6675, 0.3159, 0.6904], ["O", 0.3156, 0.5546, 0.7749], ["O", 0.6792, 0.1342, 0.526]]}, "structure_after_r2scan": {"lattice_angstrom": [[12.316, -0.041, 0.059], [-0.041, 12.172, -0.357], [0.059, -0.357, 12.505]], "sites_fractional": [["O", 0.29, 0.3291, 0.1061], ["Ba", 0.6419, 0.9281, 0.4533], ["O", 0.0507, 0.0206, 0.8367], ["O", 0.4725, 0.3805, 0.2653], ["Ga", 0.612, 0.3357, 0.2463], ["Ba", 0.85, 0.6967, 0.5701], ["O", 0.6442, 0.3204, 0.0982], ["Ga", 0.0395, 0.6888, 0.058], ["Ba", 0.4606, 0.9169, 0.9874], ["O", 0.4183, 0.7971, 0.779], ["O", 0.9281, 0.675, 0.1552], ["Ga", 0.3671, 0.4333, 0.1823], ["Ga", 0.2461, 0.2372, 0.772], ["Ga", 0.7572, 0.8258, 0.7944], ["O", 0.3162, 0.9499, 0.1636], ["O", 0.9322, 0.1791, 0.2289], ["Ba", 0.1484, 0.6062, 0.6522], ["Ba", 0.2242, 0.472, 0.9525], ["O", 0.5265, 0.6219, 0.8964], ["O", 0.5245, 0.0003, 0.763], ["O", 0.2946, 0.6924, 0.5028], ["O", 0.9567, 0.5957, 0.7159], ["O", 0.4642, 0.097, 0.4444], ["O", 0.0324, 0.4789, 0.2876], ["O", 0.8942, 0.1998, 0.604], ["Ba", 0.949, 0.2349, 0.8073], ["Ga", 0.3845, 0.8107, 0.466], ["O", 0.5321, 0.7289, 0.1249], ["O", 0.9998, 0.5731, 0.9471], ["O", 0.1049, 0.0654, 0.0726], ["O", 0.8745, 0.4461, 0.1266], ["O", 0.5404, 0.3264, 0.4777], ["O", 0.871, 0.9556, 0.1384], ["Ga", 0.6443, 0.0464, 0.8464], ["Ga", 0.5347, 0.5983, 0.0407], ["Ga", 0.4008, 0.6652, 0.8398], ["Ga", 0.5295, 0.8568, 0.7013], ["O", 0.2879, 0.4006, 0.5807], ["O", 0.285, 0.5238, 0.2764], ["O", 0.0831, 0.9764, 0.2599], ["Ga", 0.7502, 0.1919, 0.6364], ["O", 0.7117, 0.5141, 0.5278], ["Ba", 0.282, 0.0772, 0.3622], ["Ga", 0.62, 0.4075, 0.5749], ["O", 0.9646, 0.7781, 0.9412], ["O", 0.138, 0.8144, 0.0627], ["O", 0.6774, 0.557, 0.0429], ["O", 0.3155, 0.7115, 0.9581], ["Ga", 0.1733, 0.9476, 0.1422], ["Ba", 0.9176, 0.8281, 0.3106], ["O", 0.4598, 0.7964, 0.3415], ["Ga", 0.5764, 0.1891, 0.4185], ["Ga", 0.5816, 0.7341, 0.2697], ["Ba", 0.0969, 0.2949, 0.1638], ["O", 0.6972, 0.8257, 0.2687], ["O", 0.4616, 0.8794, 0.5742], ["Ga", 0.9449, 0.4414, 0.9908], ["Ga", 0.927, 0.6546, 0.8461], ["O", 0.1292, 0.3096, 0.7169], ["Ba", 0.3212, 0.7315, 0.1806], ["O", 0.0494, 0.3408, 0.975], ["O", 0.6241, 0.1889, 0.2808], ["Ga", 0.145, 0.5721, 0.2593], ["Ga", 0.1914, 0.2789, 0.577], ["O", 0.1439, 0.5925, 0.1122], ["O", 0.1279, 0.236, 0.4539], ["O", 0.8407, 0.6093, 0.355], ["Ga", 0.2116, 0.8094, 0.9286], ["Ba", 0.482, 0.1658, 0.6419], ["O", 0.7307, 0.4007, 0.3104], ["O", 0.6969, 0.9159, 0.9008], ["Ba", 0.9647, 0.9893, 0.5911], ["O", 0.8946, 0.8619, 0.7425], ["O", 0.7803, 0.689, 0.8493], ["O", 0.3732, 0.3239, 0.7906], ["Ba", 0.6802, 0.5111, 0.8052], ["Ba", 0.4186, 0.5086, 0.4386], ["Ga", 0.9802, 0.0463, 0.1784], ["Ba", 0.762, 0.7799, 0.0624], ["Ba", 0.4514, 0.2661, 0.986], ["Ba", 0.2696, 0.9279, 0.6869], ["O", 0.6663, 0.8043, 0.6786], ["O", 0.5904, 0.606, 0.3399], ["O", 0.8374, 0.889, 0.4885], ["Ga", 0.3768, 0.4384, 0.697], ["Ba", 0.7332, 0.1161, 0.1208], ["O", 0.1367, 0.7926, 0.8012], ["O", 0.0648, 0.7803, 0.5508], ["Ga", 0.7119, 0.5349, 0.381], ["O", 0.1347, 0.7144, 0.3175], ["O", 0.5777, 0.1004, 0.971], ["O", 0.8153, 0.3931, 0.9272], ["O", 0.4201, 0.5076, 0.0664], ["Ba", 0.9184, 0.286, 0.4155], ["Ga", 0.1603, 0.0611, 0.9333], ["O", 0.2404, 0.1801, 0.9011], ["O", 0.7438, 0.1175, 0.7643], ["O", 0.267, 0.1526, 0.6425], ["Ga", 0.171, 0.7701, 0.4513], ["O", 0.2581, 0.8988, 0.4581], ["O", 0.2638, 0.9511, 0.9185], ["Ga", 0.9113, 0.5501, 0.236], ["Ga", 0.008, 0.8737, 0.8368], ["Ga", 0.7387, 0.425, 0.0589], ["O", 0.5114, 0.4835, 0.6554], ["O", 0.6783, 0.3218, 0.6761], ["O", 0.3145, 0.5582, 0.7733], ["O", 0.6778, 0.1354, 0.5163]]}, "run_times": ["r²SCAN and HSE06 on the channel's crystal in our DFT code (4 atoms): 11 s on 16 vCPUs (Intel Xeon).", "melt, quench and vibrations of the glass with PET-MAD, 6 runs (108 atoms): 1,372 to 1,955 s each on 4 vCPUs (AMD EPYC).", "r²SCAN relaxation of the glass in our DFT code, 6 runs (108 atoms): 368 to 705 s each on 16 vCPUs (Intel Xeon).", "levels of the glass in our DFT code, once with HSE06 and twice with dielectric-dependent PBE0, 6 runs (108 atoms): 578 to 1,204 s each on 16 vCPUs (Intel Xeon).", "melt and quench of the insulator on the channel with PET-MAD, 10 runs (292 atoms): 1,110 to 1,797 s each on 16 vCPUs (AMD EPYC, Intel Xeon).", "r²SCAN relaxation of the stack in our DFT code, 10 runs (382 atoms): 435 to 1,446 s each on 16 vCPUs (Intel Xeon)."]}